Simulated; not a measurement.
{"formula": "Ca2P2O7", "space_group": "P2_1/c", "property": "pair of antisites", "of": {"defect": "O and P on each other's sites", "charge": 0}, "method": {"name": "r²SCAN supercell, relaxed in a fixed cell", "program": "dft", "known_error": "It wasn't checked against measurement; in our tests larger cells changed it by up to 0.52 eV, and may change it by more where the two atoms aren't neighbours or leave their sites."}, "notes": ["Only the neutral defect was calculated, though in a crystal with a gap a charged one may cost less.", "An element's sites are numbered in the order in which the structure lists them.", "The remaining notes are on the crystal's structure and ground state.", "A real form can lie above another if it is made at high pressure or temperature. DFT can also misrank two forms, as r²SCAN puts rutile above anatase, and hcp Co above bcc.", "The gap in r²SCAN is typically 20 to 30% too narrow, by our tests."], "caution": "The crystal's structure or ground state is in some doubt; see the notes after the results.", "structure": {"cell": {"a": 5.332, "b": 8.487, "c": 13.751, "beta": 112.95}, "sites": [["Ca", "4e", 0.0204, 0.1859, 0.2643], ["Ca", "4e", 0.3514, 0.1123, 0.5904], ["P", "4e", 0.2996, 0.7353, 0.027], ["P", "4e", 0.4062, 0.5119, 0.6807], ["O", "4e", 0.0746, 0.6579, 0.0522], ["O", "4e", 0.2471, 0.7411, 0.911], ["O", "4e", 0.2503, 0.5994, 0.7358], ["O", "4e", 0.2874, 0.0313, 0.7571], ["O", "4e", 0.3104, 0.1567, 0.163], ["O", "4e", 0.3336, 0.5855, 0.5653], ["O", "4e", 0.432, 0.1456, 0.4153]], "relaxed_in": "r²SCAN", "starting_structure": "a calculated one from the Materials Project"}, "values": {"energy_to_exchange_two_nearby_atoms_eV": null}, "ground_state": {"method": "r²SCAN", "program": "dft", "energy_above_hull_meV_per_atom": 6, "magnetic_order": "none"}, "notes_on_the_results": {"notes": ["Its energy isn't settled. Of the 31 atoms over 5.0 Å away, it moves 1 by more than the 0.5 Å that is allowed. The largest such move is O's 0.88 Å, so the supercell may be too small for it, or the crystal unstable. In a supercell of 88 atoms that repeats every 10.0 Å, the calculation gave 13.71 eV for the exchange of O1–P1 (4.06 Å). A lone swap's energy in this crystal may be very different, so nothing here counts as a value. A learned potential (PET-OMat) gave DFT its first guess. O2–P1 (1.51 Å), O5–P2 (1.51 Å), O1–P1 (1.52 Å), O4–P2 (1.53 Å), O3–P2 (1.52 Å), O7–P1 (1.54 Å), O5–P1 (3.41 Å), O3–P1 (3.30 Å), O5–P1 (4.00 Å) and O1–P2 (4.41 Å) don't count, since on relaxing one of the two atoms goes back to its own site, or to another site of its element, or a like atom takes the site that it left. But the exchange of O2–P1 (1.51 Å) then leaves another defect, with an atom of O 0.9 Å from the nearest O site. That takes only about 6.2 eV, on the relaxation's k-points and with no further check, so the crystal may disorder more easily than its swap suggests.", "The remaining notes are on the crystal's structure and ground state.", "The crystal lies 6 meV per atom above another structure of this formula, in space group P4_1."]}, "run_times": {"this_property": ["The learned potential PET-OMat, relaxations of a supercell with an antisite pair, 2 runs (88 atoms): 3.8 min (17 defect positions) and 7.4 min (24 defect positions) on 16 vCPUs.", "r²SCAN relaxation in a fixed cell, 26 runs (88 atoms, 8 k-points): from 42 s (8 steps) to 2.8 min (33 steps) on 16 vCPUs (AMD EPYC), summing to 39 min.", "r²SCAN single point, 51 runs: from 12 s (44 atoms, 36 k-points) to 55 s (88 atoms, 8 k-points, spin-polarised) on 16 vCPUs, summing to 36 min.", "r²SCAN single point (44 atoms, 16 k-points): 19 s on 4 vCPUs (AMD EPYC).", "Together these used 23 vCPU-hours.", "Its runs, timed or not, include those on the perfect crystal."]}}